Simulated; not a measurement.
{"material": "amorphous Zr₀.₉Hf₀.₁O₂ on 4H-SiC", "family": "amorphous insulators on GaN and silicon carbide", "design": {"channel": "4H-SiC", "host": "Zr", "guest": "Hf", "share": 0.1, "nitrogen": 0}, "what": "one periodic stack of amorphous Zr₀.₉Hf₀.₁O₂ and 4H-SiC(0001), with two interfaces", "formula": "Hf3Zr28C120H24O74Si120", "method": "Quenched from the melt with the learned potential PET-MAD, and partly relaxed in r²SCAN with the channel's inner planes held. The barriers use this stack's line-up, HSE06 edges for the channel, and dielectric-dependent PBE0 edges for the vibrating glass. The channel is two mirrored halves, whose backs are capped with hydrogen and face each other across a gap.", "check_against_measurements": {"summary": "Barriers for holes were compared with 18 photoemission values from three groups, mostly of simple oxides on GaN. A change of insulator within one group's values was 0.63 eV off, against 1.03 eV for predicting no change, but among the metal oxides alone it was hardly better than predicting no change. Barriers for electrons failed the same check (1.6 eV off, no better than no change), and oxynitrides, the interface's own dipole and the other properties are unchecked.", "properties": {"barrier for holes": {"bar": "missed, with an error in a change of 0.63 eV, where 0.5 was allowed and predicting no change gives 1.03", "least_change_taken_as_resolved": "0.65 eV"}}, "failed": {"barrier for electrons": "an error in a change of 1.63 eV, against a bar of 0.50 and 1.60 for predicting no change"}}, "known_limit": "Against 12 measured cases on GaN and SiC, ten of this method's conduction edges were within about 0.8 eV, as often high as low. MgO's was about 3 eV too low, and that of an oxide of Al and Ti 1.5 eV too high. So a change in the barrier for electrons between insulators was no better than predicting none.", "caveats": ["By our own rule, a cell is partly crystallised if its cations' strongest Bragg peak is over half a perfect crystal's. Glassy ones have 0.15 to 0.4 of it, and some lie between.", "The hybrid's gaps of these glasses can miss those of real films by about 2 eV either way. Silica's is 9.9 eV against a measured 8.9 (Afanas'ev and Stesmans, 2000), and MgO's barriers on GaN are 2.3 eV for holes and 0.1 for electrons, against a measured 1.2 and 2.8 (Supardan and colleagues, 2019)."], "quench_ps": 13.8, "partly_crystallised": false, "strongest_bragg_peak_of_the_cations": 0.291, "barriers_ev": {"electrons": 0.345, "holes": 2.094}, "r2scan_gap_at_one_k_point_ev": 2.677, "largest_force_left_ev_angstrom": 0.11, "structure_from_learned_potential": {"lattice_angstrom": [[9.228, 5.328, 0.0], [-9.228, 5.328, 0.0], [0.0, 0.0, 43.969]], "sites_fractional": [["Si", 0.9993, 0.5034, 0.6244], ["Si", 0.1652, 0.8353, 0.6253], ["Si", 0.0055, 0.0052, 0.6241], ["Si", 0.1691, 0.3393, 0.623], ["Si", 0.3337, 0.6704, 0.6242], ["Si", 0.3387, 0.1738, 0.6241], ["Si", 0.5031, 0.511, 0.6221], ["Si", 0.6706, 0.8389, 0.6222], ["Si", 0.5006, 0.9993, 0.6243], ["Si", 0.6697, 0.3363, 0.6231], ["Si", 0.8331, 0.6709, 0.6228], ["Si", 0.8375, 0.1713, 0.6228], ["C", 0.1662, 0.6702, 0.6102], ["C", 0.3336, 0.0027, 0.6106], ["C", 0.1713, 0.1719, 0.6094], ["C", 0.3342, 0.5054, 0.6084], ["C", 0.5008, 0.8355, 0.6091], ["C", 0.5032, 0.3395, 0.6097], ["C", 0.6698, 0.6723, 0.6078], ["C", 0.8388, 0.0052, 0.6092], ["C", 0.6668, 0.1672, 0.6093], ["C", 0.8342, 0.5033, 0.6092], ["C", 0.0019, 0.8366, 0.6094], ["C", 0.0024, 0.3394, 0.6089], ["Si", 0.1663, 0.6672, 0.5667], ["Si", 0.3329, 0.0002, 0.5668], ["Si", 0.1675, 0.1674, 0.5663], ["Si", 0.3332, 0.5011, 0.5659], ["Si", 0.4998, 0.8336, 0.5662], ["Si", 0.5002, 0.3341, 0.5663], ["Si", 0.6672, 0.6675, 0.5656], ["Si", 0.8346, 0.0009, 0.5662], ["Si", 0.6663, 0.1663, 0.5663], ["Si", 0.8336, 0.5004, 0.5662], ["Si", 0.0006, 0.8339, 0.5664], ["Si", 0.0006, 0.3348, 0.5661], ["C", 0.1667, 0.5, 0.5518], ["C", 0.3333, 0.8333, 0.5518], ["C", 0.1667, 1.0, 0.5518], ["C", 0.3333, 0.3333, 0.5518], ["C", 0.5, 0.6667, 0.5518], ["C", 0.5, 0.1667, 0.5518], ["C", 0.6667, 0.5, 0.5518], ["C", 0.8333, 0.8333, 0.5518], ["C", 0.6667, 1.0, 0.5518], ["C", 0.8333, 0.3333, 0.5518], ["C", 0.0, 0.6667, 0.5518], ["C", 0.0, 0.1667, 0.5518], ["Si", 0.1667, 0.5, 0.5087], ["Si", 0.3333, 0.8333, 0.5087], ["Si", 0.1667, 1.0, 0.5087], ["Si", 0.3333, 0.3333, 0.5087], ["Si", 0.5, 0.6667, 0.5087], ["Si", 0.5, 0.1667, 0.5087], ["Si", 0.6667, 0.5, 0.5087], ["Si", 0.8333, 0.8333, 0.5087], ["Si", 0.6667, 1.0, 0.5087], ["Si", 0.8333, 0.3333, 0.5087], ["Si", 0.0, 0.6667, 0.5087], ["Si", 0.0, 0.1667, 0.5087], ["C", 0.1667, 0.6667, 0.4944], ["C", 0.3333, 0.0, 0.4944], ["C", 0.1667, 0.1667, 0.4944], ["C", 0.3333, 0.5, 0.4944], ["C", 0.5, 0.8333, 0.4944], ["C", 0.5, 0.3333, 0.4944], ["C", 0.6667, 0.6667, 0.4944], ["C", 0.8333, 0.0, 0.4944], ["C", 0.6667, 0.1667, 0.4944], ["C", 0.8333, 0.5, 0.4944], ["C", 0.0, 0.8333, 0.4944], ["C", 0.0, 0.3333, 0.4944], ["Si", 0.1667, 0.6667, 0.4515], ["Si", 0.3333, 0.0, 0.4515], ["Si", 0.1667, 0.1667, 0.4515], ["Si", 0.3333, 0.5, 0.4515], ["Si", 0.5, 0.8333, 0.4515], ["Si", 0.5, 0.3333, 0.4515], ["Si", 0.6667, 0.6667, 0.4515], ["Si", 0.8333, 0.0, 0.4515], ["Si", 0.6667, 0.1667, 0.4515], ["Si", 0.8333, 0.5, 0.4515], ["Si", 0.0, 0.8333, 0.4515], ["Si", 0.0, 0.3333, 0.4515], ["C", 1.0, 0.5, 0.4373], ["C", 0.1667, 0.8333, 0.4373], ["C", 0.0, 0.0, 0.4373], ["C", 0.1667, 0.3333, 0.4373], ["C", 0.3333, 0.6667, 0.4373], ["C", 0.3333, 0.1667, 0.4373], ["C", 0.5, 0.5, 0.4373], ["C", 0.6667, 0.8333, 0.4373], ["C", 0.5, 1.0, 0.4373], ["C", 0.6667, 0.3333, 0.4373], ["C", 0.8333, 0.6667, 0.4373], ["C", 0.8333, 0.1667, 0.4373], ["Si", 1.0, 0.5, 0.3942], ["Si", 0.1667, 0.8333, 0.3942], ["Si", 0.0, 0.0, 0.3942], ["Si", 0.1667, 0.3333, 0.3942], ["Si", 0.3333, 0.6667, 0.3942], ["Si", 0.3333, 0.1667, 0.3942], ["Si", 0.5, 0.5, 0.3942], ["Si", 0.6667, 0.8333, 0.3942], ["Si", 0.5, 1.0, 0.3942], ["Si", 0.6667, 0.3333, 0.3942], ["Si", 0.8333, 0.6667, 0.3942], ["Si", 0.8333, 0.1667, 0.3942], ["C", 0.1667, 0.6667, 0.3799], ["C", 0.3333, 0.0, 0.3799], ["C", 0.1667, 0.1667, 0.3799], ["C", 0.3333, 0.5, 0.3799], ["C", 0.5, 0.8333, 0.3799], ["C", 0.5, 0.3333, 0.3799], ["C", 0.6667, 0.6667, 0.3799], ["C", 0.8333, 0.0, 0.3799], ["C", 0.6667, 0.1667, 0.3799], ["C", 0.8333, 0.5, 0.3799], ["C", 0.0, 0.8333, 0.3799], ["C", 0.0, 0.3333, 0.3799], ["H", 0.1667, 0.6667, 0.3555], ["H", 0.3333, 0.0, 0.3555], ["H", 0.1667, 0.1667, 0.3555], ["H", 0.3333, 0.5, 0.3555], ["H", 0.5, 0.8333, 0.3555], ["H", 0.5, 0.3333, 0.3555], ["H", 0.6667, 0.6667, 0.3555], ["H", 0.8333, 0.0, 0.3555], ["H", 0.6667, 0.1667, 0.3555], ["H", 0.8333, 0.5, 0.3555], ["H", 0.0, 0.8333, 0.3555], ["H", 0.0, 0.3333, 0.3555], ["Si", 0.0004, 0.4993, 0.9995], ["Si", 0.1657, 0.8347, 0.9995], ["Si", 0.0011, 0.0032, 0.0003], ["Si", 0.1667, 0.3358, 0.0005], ["Si", 0.3343, 0.6704, 0.9983], ["Si", 0.3309, 0.1668, 0.9982], ["Si", 0.5007, 0.4996, 0.9985], ["Si", 0.6634, 0.8302, 0.0015], ["Si", 0.5025, 0.0033, 0.0015], ["Si", 0.6693, 0.3369, 0.9987], ["Si", 0.8314, 0.6672, 0.9989], ["Si", 0.8348, 0.1705, 0.0017], ["C", 0.1664, 0.6673, 0.0133], ["C", 0.3328, 0.0018, 0.0139], ["C", 0.1672, 0.1686, 0.0143], ["C", 0.3352, 0.5031, 0.0127], ["C", 0.4992, 0.8343, 0.0147], ["C", 0.5, 0.3325, 0.0127], ["C", 0.6654, 0.6648, 0.0143], ["C", 0.8327, 0.0009, 0.0142], ["C", 0.6685, 0.1713, 0.0142], ["C", 0.8342, 0.5019, 0.0136], ["C", 0.9987, 0.8343, 0.0131], ["C", 0.001, 0.3348, 0.0149], ["Si", 0.1667, 0.6668, 0.0567], ["Si", 0.333, 0.0005, 0.057], ["Si", 0.167, 0.1669, 0.0572], ["Si", 0.3341, 0.501, 0.0566], ["Si", 0.4993, 0.8329, 0.0574], ["Si", 0.5, 0.3331, 0.0565], ["Si", 0.6662, 0.6658, 0.0572], ["Si", 0.8334, 0.0002, 0.0574], ["Si", 0.667, 0.168, 0.0574], ["Si", 0.8333, 0.5004, 0.0569], ["Si", 0.9997, 0.8332, 0.0568], ["Si", 0.0003, 0.3337, 0.0576], ["C", 0.1667, 0.5, 0.0715], ["C", 0.3333, 0.8333, 0.0715], ["C", 0.1667, 1.0, 0.0715], ["C", 0.3333, 0.3333, 0.0715], ["C", 0.5, 0.6667, 0.0715], ["C", 0.5, 0.1667, 0.0715], ["C", 0.6667, 0.5, 0.0715], ["C", 0.8333, 0.8333, 0.0715], ["C", 0.6667, 1.0, 0.0715], ["C", 0.8333, 0.3333, 0.0715], ["C", 0.0, 0.6667, 0.0715], ["C", 0.0, 0.1667, 0.0715], ["Si", 0.1667, 0.5, 0.1145], ["Si", 0.3333, 0.8333, 0.1145], ["Si", 0.1667, 1.0, 0.1145], ["Si", 0.3333, 0.3333, 0.1145], ["Si", 0.5, 0.6667, 0.1145], ["Si", 0.5, 0.1667, 0.1145], ["Si", 0.6667, 0.5, 0.1145], ["Si", 0.8333, 0.8333, 0.1145], ["Si", 0.6667, 1.0, 0.1145], ["Si", 0.8333, 0.3333, 0.1145], ["Si", 0.0, 0.6667, 0.1145], ["Si", 0.0, 0.1667, 0.1145], ["C", 0.1667, 0.6667, 0.1289], ["C", 0.3333, 0.0, 0.1289], ["C", 0.1667, 0.1667, 0.1289], ["C", 0.3333, 0.5, 0.1289], ["C", 0.5, 0.8333, 0.1289], ["C", 0.5, 0.3333, 0.1289], ["C", 0.6667, 0.6667, 0.1289], ["C", 0.8333, 0.0, 0.1289], ["C", 0.6667, 0.1667, 0.1289], ["C", 0.8333, 0.5, 0.1289], ["C", 0.0, 0.8333, 0.1289], ["C", 0.0, 0.3333, 0.1289], ["Si", 0.1667, 0.6667, 0.1718], ["Si", 0.3333, 0.0, 0.1718], ["Si", 0.1667, 0.1667, 0.1718], ["Si", 0.3333, 0.5, 0.1718], ["Si", 0.5, 0.8333, 0.1718], ["Si", 0.5, 0.3333, 0.1718], ["Si", 0.6667, 0.6667, 0.1718], ["Si", 0.8333, 0.0, 0.1718], ["Si", 0.6667, 0.1667, 0.1718], ["Si", 0.8333, 0.5, 0.1718], ["Si", 0.0, 0.8333, 0.1718], ["Si", 0.0, 0.3333, 0.1718], ["C", 1.0, 0.5, 0.186], ["C", 0.1667, 0.8333, 0.186], ["C", 0.0, 0.0, 0.186], ["C", 0.1667, 0.3333, 0.186], ["C", 0.3333, 0.6667, 0.186], ["C", 0.3333, 0.1667, 0.186], ["C", 0.5, 0.5, 0.186], ["C", 0.6667, 0.8333, 0.186], ["C", 0.5, 1.0, 0.186], ["C", 0.6667, 0.3333, 0.186], ["C", 0.8333, 0.6667, 0.186], ["C", 0.8333, 0.1667, 0.186], ["Si", 1.0, 0.5, 0.2291], ["Si", 0.1667, 0.8333, 0.2291], ["Si", 0.0, 0.0, 0.2291], ["Si", 0.1667, 0.3333, 0.2291], ["Si", 0.3333, 0.6667, 0.2291], ["Si", 0.3333, 0.1667, 0.2291], ["Si", 0.5, 0.5, 0.2291], ["Si", 0.6667, 0.8333, 0.2291], ["Si", 0.5, 1.0, 0.2291], ["Si", 0.6667, 0.3333, 0.2291], ["Si", 0.8333, 0.6667, 0.2291], ["Si", 0.8333, 0.1667, 0.2291], ["C", 0.1667, 0.6667, 0.2434], ["C", 0.3333, 0.0, 0.2434], ["C", 0.1667, 0.1667, 0.2434], ["C", 0.3333, 0.5, 0.2434], ["C", 0.5, 0.8333, 0.2434], ["C", 0.5, 0.3333, 0.2434], ["C", 0.6667, 0.6667, 0.2434], ["C", 0.8333, 0.0, 0.2434], ["C", 0.6667, 0.1667, 0.2434], ["C", 0.8333, 0.5, 0.2434], ["C", 0.0, 0.8333, 0.2434], ["C", 0.0, 0.3333, 0.2434], ["H", 0.1667, 0.6667, 0.2677], ["H", 0.3333, 0.0, 0.2677], ["H", 0.1667, 0.1667, 0.2677], ["H", 0.3333, 0.5, 0.2677], ["H", 0.5, 0.8333, 0.2677], ["H", 0.5, 0.3333, 0.2677], ["H", 0.6667, 0.6667, 0.2677], ["H", 0.8333, 0.0, 0.2677], ["H", 0.6667, 0.1667, 0.2677], ["H", 0.8333, 0.5, 0.2677], ["H", 0.0, 0.8333, 0.2677], ["H", 0.0, 0.3333, 0.2677], ["O", 0.8727, 0.5275, 0.9092], ["O", 0.2692, 0.3318, 0.8965], ["Zr", 0.9737, 0.0765, 0.8084], ["Zr", 0.801, 0.0817, 0.7497], ["O", 0.1878, 0.269, 0.8], ["Zr", 0.8802, 0.8387, 0.7537], ["O", 0.1635, 0.3349, 0.963], ["O", 0.0452, 0.7304, 0.8503], ["O", 0.052, 0.8674, 0.7202], ["O", 0.6391, 0.5952, 0.8933], ["O", 0.4057, 0.406, 0.7672], ["O", 0.1867, 0.7594, 0.8002], ["O", 0.6513, 0.389, 0.7885], ["O", 0.9858, 0.5038, 0.6622], ["Zr", 0.5468, 0.172, 0.6904], ["O", 0.9904, 0.4759, 0.9627], ["O", 0.6766, 0.8404, 0.6588], ["O", 0.6707, 0.3255, 0.6605], ["O", 0.0294, 0.0103, 0.661], ["O", 0.7879, 0.9134, 0.7219], ["Zr", 0.1165, 0.6297, 0.7641], ["Zr", 0.6688, 0.5125, 0.9335], ["O", 0.587, 0.3186, 0.8969], ["Zr", 0.4352, 0.0383, 0.756], ["Zr", 0.8503, 0.3424, 0.9318], ["O", 0.0193, 0.2286, 0.8455], ["O", 0.9898, 0.1227, 0.9112], ["O", 0.0202, 0.0817, 0.7596], ["Zr", 0.6795, 0.7717, 0.8641], ["O", 0.54, 0.4964, 0.7121], ["Zr", 0.8552, 0.1232, 0.8758], ["O", 0.8347, 0.9603, 0.8453], ["O", 0.979, 0.2722, 0.7287], ["O", 0.1888, 0.549, 0.8535], ["O", 0.8302, 0.6731, 0.6601], ["Zr", 0.8946, 0.3224, 0.6935], ["Zr", 0.167, 0.3037, 0.7534], ["O", 0.8006, 0.6767, 0.7173], ["O", 0.786, 0.9336, 0.782], ["O", 0.9705, 0.3571, 0.8929], ["Zr", 0.9591, 0.6619, 0.6944], ["O", 0.9961, 0.8778, 0.803], ["Zr", 0.1838, 0.2111, 0.9341], ["Zr", 0.8144, 0.9938, 0.9409], ["O", 0.5269, 0.2437, 0.7326], ["O", 0.7155, 0.1544, 0.8464], ["Zr", 0.5426, 0.1216, 0.8757], ["O", 0.6323, 0.1082, 0.7739], ["Zr", 0.4457, 0.6208, 0.7574], ["O", 0.2159, 0.1223, 0.8396], ["O", 0.4939, 0.7555, 0.8603], ["O", 0.4513, 0.7174, 0.7967], ["Zr", 0.6582, 0.7193, 0.694], ["Zr", 0.1967, 0.9383, 0.8265], ["Zr", 0.3907, 0.2826, 0.8048], ["O", 0.6661, 0.8297, 0.9643], ["Zr", 0.2224, 0.3689, 0.856], ["O", 0.1797, 0.3476, 0.6599], ["Zr", 0.339, 0.7887, 0.699], ["O", 0.3215, 0.0738, 0.7873], ["O", 0.9986, 0.0155, 0.9624], ["O", 0.5053, 0.0062, 0.9641], ["O", 0.9121, 0.6577, 0.7658], ["O", 0.726, 0.6411, 0.8354], ["O", 0.3526, 0.1831, 0.6627], ["O", 0.8305, 0.4558, 0.7156], ["O", 0.6845, 0.3487, 0.9601], ["O", 0.5127, 0.4936, 0.961], ["O", 0.4287, 0.4328, 0.8395], ["Hf", 0.9879, 0.5354, 0.8723], ["O", 0.1323, 0.6528, 0.7154], ["O", 0.281, 0.4745, 0.7216], ["O", 0.7361, 0.9076, 0.9002], ["O", 0.2036, 0.51, 0.7713], ["O", 0.7121, 0.1423, 0.907], ["O", 0.3499, 0.8203, 0.7492], ["O", 0.4966, 0.7411, 0.7151], ["O", 0.3888, 0.9637, 0.9009], ["O", 0.1746, 0.842, 0.962], ["O", 0.4918, 0.9926, 0.6619], ["O", 0.816, 0.6579, 0.9615], ["Zr", 0.7611, 0.2823, 0.8065], ["Zr", 0.3413, 0.3895, 0.6898], ["O", 0.2275, 0.2041, 0.7158], ["O", 0.9448, 0.4834, 0.7973], ["O", 0.8967, 0.2117, 0.7895], ["O", 0.3533, 0.9953, 0.7092], ["Zr", 0.3464, 0.7382, 0.8303], ["Hf", 0.6125, 0.4434, 0.8596], ["Hf", 0.1713, 0.0225, 0.6916], ["O", 0.5046, 0.5315, 0.6589], ["O", 0.8328, 0.1729, 0.9634], ["O", 0.6549, 0.6576, 0.7625], ["O", 0.3397, 0.6908, 0.961], ["Zr", 0.3445, 0.8626, 0.9403], ["O", 0.313, 0.166, 0.9608], ["O", 0.1569, 0.8328, 0.6638], ["O", 0.8513, 0.1862, 0.6594], ["Zr", 0.6685, 0.478, 0.7443], ["O", 0.5234, 0.2444, 0.8387], ["Zr", 0.8964, 0.644, 0.8126], ["O", 0.7017, 0.146, 0.7116], ["O", 0.811, 0.4529, 0.8463], ["O", 0.3292, 0.6785, 0.6612], ["O", 0.3818, 0.9416, 0.841]]}, "structure_after_r2scan": {"lattice_angstrom": [[9.228, 5.328, 0.0], [-9.228, 5.328, 0.0], [0.0, 0.0, 43.969]], "sites_fractional": [["Si", 0.9978, 0.4985, 0.624], ["Si", 0.1642, 0.83, 0.6247], ["Si", 0.0046, 0.001, 0.6243], ["Si", 0.1681, 0.3352, 0.6234], ["Si", 0.333, 0.6662, 0.6236], ["Si", 0.3371, 0.169, 0.6238], ["Si", 0.5019, 0.5055, 0.6221], ["Si", 0.6687, 0.8343, 0.6225], ["Si", 0.5, 0.9952, 0.6234], ["Si", 0.6675, 0.3322, 0.623], ["Si", 0.8318, 0.667, 0.6228], ["Si", 0.8361, 0.1674, 0.6227], ["C", 0.1652, 0.6656, 0.61], ["C", 0.3326, 0.9987, 0.6105], ["C", 0.1698, 0.1682, 0.6096], ["C", 0.3334, 0.5011, 0.6087], ["C", 0.5001, 0.8317, 0.6088], ["C", 0.5016, 0.3354, 0.6095], ["C", 0.6683, 0.6682, 0.608], ["C", 0.8373, 0.0012, 0.6095], ["C", 0.6662, 0.1644, 0.6091], ["C", 0.8329, 0.4998, 0.6093], ["C", 0.0007, 0.8328, 0.6095], ["C", 0.0017, 0.3352, 0.6091], ["Si", 0.166, 0.6663, 0.5665], ["Si", 0.3327, 0.9995, 0.5666], ["Si", 0.1673, 0.1669, 0.5664], ["Si", 0.3331, 0.5003, 0.566], ["Si", 0.4999, 0.8329, 0.5661], ["Si", 0.5, 0.3335, 0.5662], ["Si", 0.667, 0.6669, 0.5656], ["Si", 0.8344, 0.0002, 0.5663], ["Si", 0.6664, 0.1659, 0.5662], ["Si", 0.8332, 0.4999, 0.5662], ["Si", 0.0002, 0.8333, 0.5664], ["Si", 0.0006, 0.3341, 0.5662], ["C", 0.1667, 0.5, 0.5518], ["C", 0.3333, 0.8333, 0.5518], ["C", 0.1667, 1.0, 0.5518], ["C", 0.3333, 0.3333, 0.5518], ["C", 0.5, 0.6667, 0.5518], ["C", 0.5, 0.1667, 0.5518], ["C", 0.6667, 0.5, 0.5518], ["C", 0.8333, 0.8333, 0.5518], ["C", 0.6667, 1.0, 0.5518], ["C", 0.8333, 0.3333, 0.5518], ["C", 0.0, 0.6667, 0.5518], ["C", 0.0, 0.1667, 0.5518], ["Si", 0.1667, 0.5, 0.5087], ["Si", 0.3333, 0.8333, 0.5087], ["Si", 0.1667, 1.0, 0.5087], ["Si", 0.3333, 0.3333, 0.5087], ["Si", 0.5, 0.6667, 0.5087], ["Si", 0.5, 0.1667, 0.5087], ["Si", 0.6667, 0.5, 0.5087], ["Si", 0.8333, 0.8333, 0.5087], ["Si", 0.6667, 1.0, 0.5087], ["Si", 0.8333, 0.3333, 0.5087], ["Si", 0.0, 0.6667, 0.5087], ["Si", 0.0, 0.1667, 0.5087], ["C", 0.1667, 0.6667, 0.4944], ["C", 0.3333, 0.0, 0.4944], ["C", 0.1667, 0.1667, 0.4944], ["C", 0.3333, 0.5, 0.4944], ["C", 0.5, 0.8333, 0.4944], ["C", 0.5, 0.3333, 0.4944], ["C", 0.6667, 0.6667, 0.4944], ["C", 0.8333, 0.0, 0.4944], ["C", 0.6667, 0.1667, 0.4944], ["C", 0.8333, 0.5, 0.4944], ["C", 0.0, 0.8333, 0.4944], ["C", 0.0, 0.3333, 0.4944], ["Si", 0.1667, 0.6667, 0.4515], ["Si", 0.3333, 0.0, 0.4515], ["Si", 0.1667, 0.1667, 0.4515], ["Si", 0.3333, 0.5, 0.4515], ["Si", 0.5, 0.8333, 0.4515], ["Si", 0.5, 0.3333, 0.4515], ["Si", 0.6667, 0.6667, 0.4515], ["Si", 0.8333, 0.0, 0.4515], ["Si", 0.6667, 0.1667, 0.4515], ["Si", 0.8333, 0.5, 0.4515], ["Si", 0.0, 0.8333, 0.4515], ["Si", 0.0, 0.3333, 0.4515], ["C", 1.0, 0.5, 0.4373], ["C", 0.1667, 0.8333, 0.4373], ["C", 0.0, 0.0, 0.4373], ["C", 0.1667, 0.3333, 0.4373], ["C", 0.3333, 0.6667, 0.4373], ["C", 0.3333, 0.1667, 0.4373], ["C", 0.5, 0.5, 0.4373], ["C", 0.6667, 0.8333, 0.4373], ["C", 0.5, 1.0, 0.4373], ["C", 0.6667, 0.3333, 0.4373], ["C", 0.8333, 0.6667, 0.4373], ["C", 0.8333, 0.1667, 0.4373], ["Si", 1.0, 0.5, 0.3942], ["Si", 0.1667, 0.8333, 0.3942], ["Si", 0.0, 0.0, 0.3942], ["Si", 0.1667, 0.3333, 0.3942], ["Si", 0.3333, 0.6667, 0.3942], ["Si", 0.3333, 0.1667, 0.3942], ["Si", 0.5, 0.5, 0.3942], ["Si", 0.6667, 0.8333, 0.3942], ["Si", 0.5, 1.0, 0.3942], ["Si", 0.6667, 0.3333, 0.3942], ["Si", 0.8333, 0.6667, 0.3942], ["Si", 0.8333, 0.1667, 0.3942], ["C", 0.1667, 0.6667, 0.3799], ["C", 0.3333, 0.0, 0.3799], ["C", 0.1667, 0.1667, 0.3799], ["C", 0.3333, 0.5, 0.3799], ["C", 0.5, 0.8333, 0.3799], ["C", 0.5, 0.3333, 0.3799], ["C", 0.6667, 0.6667, 0.3799], ["C", 0.8333, 0.0, 0.3799], ["C", 0.6667, 0.1667, 0.3799], ["C", 0.8333, 0.5, 0.3799], ["C", 0.0, 0.8333, 0.3799], ["C", 0.0, 0.3333, 0.3799], ["H", 0.1667, 0.6667, 0.3555], ["H", 0.3333, 0.0, 0.3555], ["H", 0.1667, 0.1667, 0.3555], ["H", 0.3333, 0.5, 0.3555], ["H", 0.5, 0.8333, 0.3555], ["H", 0.5, 0.3333, 0.3555], ["H", 0.6667, 0.6667, 0.3555], ["H", 0.8333, 0.0, 0.3555], ["H", 0.6667, 0.1667, 0.3555], ["H", 0.8333, 0.5, 0.3555], ["H", 0.0, 0.8333, 0.3555], ["H", 0.0, 0.3333, 0.3555], ["Si", 0.9953, 0.4933, 0.9981], ["Si", 0.1649, 0.8324, 0.9995], ["Si", 0.9988, 0.0016, 0.0006], ["Si", 0.1659, 0.3338, 0.0004], ["Si", 0.3325, 0.6674, 0.9988], ["Si", 0.3296, 0.1641, 0.999], ["Si", 0.5007, 0.4989, 0.999], ["Si", 0.6626, 0.8297, 0.0016], ["Si", 0.5007, 0.0014, 0.0016], ["Si", 0.6666, 0.3346, 0.9992], ["Si", 0.8319, 0.6673, 0.9997], ["Si", 0.8331, 0.1669, 0.0013], ["C", 0.1628, 0.6631, 0.0128], ["C", 0.3318, 0.9995, 0.0142], ["C", 0.166, 0.167, 0.0145], ["C", 0.3344, 0.5012, 0.0129], ["C", 0.4978, 0.8326, 0.0149], ["C", 0.4985, 0.331, 0.0131], ["C", 0.6653, 0.6646, 0.0146], ["C", 0.8311, 0.9991, 0.0148], ["C", 0.6673, 0.1693, 0.0142], ["C", 0.8327, 0.5003, 0.0135], ["C", 0.999, 0.8337, 0.0134], ["C", 0.9996, 0.3324, 0.0145], ["Si", 0.1656, 0.6655, 0.0564], ["Si", 0.3327, 1.0, 0.0571], ["Si", 0.1666, 0.1667, 0.0572], ["Si", 0.3339, 0.5005, 0.0567], ["Si", 0.4991, 0.8327, 0.0574], ["Si", 0.4998, 0.3327, 0.0567], ["Si", 0.6662, 0.6658, 0.0573], ["Si", 0.8331, 0.0001, 0.0575], ["Si", 0.6668, 0.1676, 0.0574], ["Si", 0.8333, 0.5, 0.0567], ["Si", 0.9998, 0.8332, 0.0569], ["Si", 0.0001, 0.3333, 0.0573], ["C", 0.1667, 0.5, 0.0715], ["C", 0.3333, 0.8333, 0.0715], ["C", 0.1667, 1.0, 0.0715], ["C", 0.3333, 0.3333, 0.0715], ["C", 0.5, 0.6667, 0.0715], ["C", 0.5, 0.1667, 0.0715], ["C", 0.6667, 0.5, 0.0715], ["C", 0.8333, 0.8333, 0.0715], ["C", 0.6667, 1.0, 0.0715], ["C", 0.8333, 0.3333, 0.0715], ["C", 0.0, 0.6667, 0.0715], ["C", 0.0, 0.1667, 0.0715], ["Si", 0.1667, 0.5, 0.1145], ["Si", 0.3333, 0.8333, 0.1145], ["Si", 0.1667, 1.0, 0.1145], ["Si", 0.3333, 0.3333, 0.1145], ["Si", 0.5, 0.6667, 0.1145], ["Si", 0.5, 0.1667, 0.1145], ["Si", 0.6667, 0.5, 0.1145], ["Si", 0.8333, 0.8333, 0.1145], ["Si", 0.6667, 1.0, 0.1145], ["Si", 0.8333, 0.3333, 0.1145], ["Si", 0.0, 0.6667, 0.1145], ["Si", 0.0, 0.1667, 0.1145], ["C", 0.1667, 0.6667, 0.1289], ["C", 0.3333, 0.0, 0.1289], ["C", 0.1667, 0.1667, 0.1289], ["C", 0.3333, 0.5, 0.1289], ["C", 0.5, 0.8333, 0.1289], ["C", 0.5, 0.3333, 0.1289], ["C", 0.6667, 0.6667, 0.1289], ["C", 0.8333, 0.0, 0.1289], ["C", 0.6667, 0.1667, 0.1289], ["C", 0.8333, 0.5, 0.1289], ["C", 0.0, 0.8333, 0.1289], ["C", 0.0, 0.3333, 0.1289], ["Si", 0.1667, 0.6667, 0.1718], ["Si", 0.3333, 0.0, 0.1718], ["Si", 0.1667, 0.1667, 0.1718], ["Si", 0.3333, 0.5, 0.1718], ["Si", 0.5, 0.8333, 0.1718], ["Si", 0.5, 0.3333, 0.1718], ["Si", 0.6667, 0.6667, 0.1718], ["Si", 0.8333, 0.0, 0.1718], ["Si", 0.6667, 0.1667, 0.1718], ["Si", 0.8333, 0.5, 0.1718], ["Si", 0.0, 0.8333, 0.1718], ["Si", 0.0, 0.3333, 0.1718], ["C", 1.0, 0.5, 0.186], ["C", 0.1667, 0.8333, 0.186], ["C", 0.0, 0.0, 0.186], ["C", 0.1667, 0.3333, 0.186], ["C", 0.3333, 0.6667, 0.186], ["C", 0.3333, 0.1667, 0.186], ["C", 0.5, 0.5, 0.186], ["C", 0.6667, 0.8333, 0.186], ["C", 0.5, 1.0, 0.186], ["C", 0.6667, 0.3333, 0.186], ["C", 0.8333, 0.6667, 0.186], ["C", 0.8333, 0.1667, 0.186], ["Si", 1.0, 0.5, 0.2291], ["Si", 0.1667, 0.8333, 0.2291], ["Si", 0.0, 0.0, 0.2291], ["Si", 0.1667, 0.3333, 0.2291], ["Si", 0.3333, 0.6667, 0.2291], ["Si", 0.3333, 0.1667, 0.2291], ["Si", 0.5, 0.5, 0.2291], ["Si", 0.6667, 0.8333, 0.2291], ["Si", 0.5, 1.0, 0.2291], ["Si", 0.6667, 0.3333, 0.2291], ["Si", 0.8333, 0.6667, 0.2291], ["Si", 0.8333, 0.1667, 0.2291], ["C", 0.1667, 0.6667, 0.2434], ["C", 0.3333, 0.0, 0.2434], ["C", 0.1667, 0.1667, 0.2434], ["C", 0.3333, 0.5, 0.2434], ["C", 0.5, 0.8333, 0.2434], ["C", 0.5, 0.3333, 0.2434], ["C", 0.6667, 0.6667, 0.2434], ["C", 0.8333, 0.0, 0.2434], ["C", 0.6667, 0.1667, 0.2434], ["C", 0.8333, 0.5, 0.2434], ["C", 0.0, 0.8333, 0.2434], ["C", 0.0, 0.3333, 0.2434], ["H", 0.1667, 0.6667, 0.2677], ["H", 0.3333, 0.0, 0.2677], ["H", 0.1667, 0.1667, 0.2677], ["H", 0.3333, 0.5, 0.2677], ["H", 0.5, 0.8333, 0.2677], ["H", 0.5, 0.3333, 0.2677], ["H", 0.6667, 0.6667, 0.2677], ["H", 0.8333, 0.0, 0.2677], ["H", 0.6667, 0.1667, 0.2677], ["H", 0.8333, 0.5, 0.2677], ["H", 0.0, 0.8333, 0.2677], ["H", 0.0, 0.3333, 0.2677], ["O", 0.8716, 0.5154, 0.9085], ["O", 0.2743, 0.3118, 0.8972], ["Zr", 0.9708, 0.0518, 0.8078], ["Zr", 0.8024, 0.062, 0.7491], ["O", 0.1925, 0.2367, 0.8002], ["Zr", 0.8783, 0.8167, 0.7536], ["O", 0.1646, 0.3316, 0.963], ["O", 0.0604, 0.7152, 0.8527], ["O", 0.0484, 0.8495, 0.7188], ["O", 0.6346, 0.5626, 0.8928], ["O", 0.4055, 0.3839, 0.7675], ["O", 0.1725, 0.7253, 0.8017], ["O", 0.6378, 0.3553, 0.7869], ["O", 0.9834, 0.4947, 0.6619], ["Zr", 0.5547, 0.1589, 0.6895], ["O", 0.9726, 0.4602, 0.9615], ["O", 0.6711, 0.8301, 0.6592], ["O", 0.6645, 0.3195, 0.6604], ["O", 0.0293, 0.0035, 0.6612], ["O", 0.7834, 0.8909, 0.7219], ["Zr", 0.1164, 0.6084, 0.763], ["Zr", 0.6776, 0.5159, 0.9356], ["O", 0.6146, 0.284, 0.8958], ["Zr", 0.4359, 0.0222, 0.755], ["Zr", 0.828, 0.3169, 0.9306], ["O", 0.0304, 0.2016, 0.8463], ["O", 0.9921, 0.1033, 0.9108], ["O", 0.0171, 0.058, 0.7589], ["Zr", 0.6818, 0.7424, 0.8633], ["O", 0.5339, 0.488, 0.7137], ["Zr", 0.8624, 0.0952, 0.875], ["O", 0.8351, 0.9334, 0.8443], ["O", 0.9803, 0.2523, 0.7293], ["O", 0.1934, 0.5198, 0.8542], ["O", 0.8277, 0.6675, 0.6603], ["Zr", 0.905, 0.313, 0.6939], ["Zr", 0.1677, 0.2795, 0.7539], ["O", 0.7962, 0.6554, 0.7171], ["O", 0.7852, 0.9105, 0.7816], ["O", 0.9569, 0.3314, 0.8939], ["Zr", 0.9562, 0.6467, 0.6935], ["O", 0.0078, 0.8653, 0.805], ["Zr", 0.1803, 0.1993, 0.9355], ["Zr", 0.8067, 0.9837, 0.9389], ["O", 0.5248, 0.2286, 0.7311], ["O", 0.7239, 0.1286, 0.8465], ["Zr", 0.5465, 0.0872, 0.8734], ["O", 0.6327, 0.0858, 0.7726], ["Zr", 0.4471, 0.5931, 0.7562], ["O", 0.2458, 0.1113, 0.8426], ["O", 0.4978, 0.7314, 0.8588], ["O", 0.4452, 0.6863, 0.7956], ["Zr", 0.6572, 0.7047, 0.693], ["Zr", 0.2061, 0.9223, 0.8279], ["Zr", 0.4052, 0.2636, 0.8045], ["O", 0.6636, 0.8289, 0.9646], ["Zr", 0.2358, 0.3404, 0.8558], ["O", 0.1764, 0.3404, 0.6607], ["Zr", 0.3354, 0.7716, 0.6987], ["O", 0.3279, 0.0518, 0.7881], ["O", 0.9939, 0.014, 0.9632], ["O", 0.5015, 0.0032, 0.9642], ["O", 0.9193, 0.645, 0.766], ["O", 0.7445, 0.6176, 0.8365], ["O", 0.349, 0.1747, 0.6626], ["O", 0.8302, 0.4385, 0.7153], ["O", 0.6761, 0.344, 0.9604], ["O", 0.5176, 0.4958, 0.9617], ["O", 0.4459, 0.408, 0.8403], ["Hf", 0.9976, 0.5174, 0.8743], ["O", 0.1285, 0.6302, 0.7143], ["O", 0.2783, 0.4514, 0.7219], ["O", 0.747, 0.8741, 0.8994], ["O", 0.1987, 0.4846, 0.771], ["O", 0.7168, 0.0973, 0.9089], ["O", 0.3352, 0.803, 0.7498], ["O", 0.4917, 0.725, 0.7154], ["O", 0.3901, 0.9367, 0.8995], ["O", 0.1756, 0.8392, 0.9621], ["O", 0.4934, 0.9846, 0.661], ["O", 0.8224, 0.6642, 0.9621], ["Zr", 0.7582, 0.2585, 0.8061], ["Zr", 0.3396, 0.3702, 0.6892], ["O", 0.2268, 0.1849, 0.716], ["O", 0.9345, 0.4549, 0.7938], ["O", 0.8951, 0.1867, 0.7903], ["O", 0.3566, 0.9806, 0.7084], ["Zr", 0.3447, 0.7081, 0.8297], ["Hf", 0.6323, 0.4186, 0.8605], ["Hf", 0.1708, 0.0066, 0.6907], ["O", 0.5031, 0.5187, 0.6593], ["O", 0.8275, 0.1641, 0.9633], ["O", 0.6568, 0.6347, 0.7635], ["O", 0.3378, 0.6844, 0.9615], ["Zr", 0.3444, 0.8543, 0.9407], ["O", 0.313, 0.1606, 0.9617], ["O", 0.1553, 0.8225, 0.6633], ["O", 0.8471, 0.1797, 0.6594], ["Zr", 0.6655, 0.4569, 0.7437], ["O", 0.5455, 0.2242, 0.8373], ["Zr", 0.9185, 0.6288, 0.8132], ["O", 0.7082, 0.1348, 0.7116], ["O", 0.8315, 0.4339, 0.8455], ["O", 0.3281, 0.6694, 0.6607], ["O", 0.3902, 0.9172, 0.8395]]}, "definitions": "The barrier for holes is the channel's valence edge less the insulator's, and that for electrons is the insulator's conduction edge less the channel's. By our own rule, the glass's valence edge passes over one filled level for every 20 anions, which in oxides usually puts it 0.2 to 0.7 eV under the highest, and with nitrogen can put it further. Its conduction edge passes over up to as many empty levels that are spread over fewer than ten atoms.", "run_times": ["r²SCAN and HSE06 on the channel's crystal (8 atoms): 8 s on 16 vCPUs (Intel Xeon).", "melt, quench and vibrations of the glass with PET-MAD, 6 runs (99 atoms): 2,124 to 2,845 s each on 4 vCPUs (AMD EPYC).", "r²SCAN relaxation of the glass in the DFT code, 6 runs (99 atoms): 138 to 307 s each on 16 vCPUs (AMD EPYC).", "levels of the glass in the DFT code, once with HSE06 and twice with dielectric-dependent PBE0, 6 runs (99 atoms): 221 to 571 s each on 16 vCPUs (AMD EPYC, Intel Xeon).", "melt and quench of the insulator on the channel with PET-MAD, 10 runs (273 atoms): 1,238 to 2,720 s each on 16 vCPUs (AMD EPYC).", "r²SCAN relaxation of the stack in the DFT code, 10 runs (369 atoms): 180 to 491 s each on 16 vCPUs (AMD EPYC)."]}